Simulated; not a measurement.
{"subject": "Diffusion of one Si adatom on bare α-Al₂O₃(0001)", "series": ["Adatoms on bare α-Al₂O₃(0001), in which the adatom changes", "Si adatoms on bare faces of compounds and semiconductors, in which the substrate changes"], "substrate": "The cell has Al₅₆O₈₄ and one adatom, in 12.58 × 12.58 Å at 120°, and is 22.3 Å high. The slab was cut from the bulk crystal, with 4 Al–O₃–Al layers, of which the lowest is held. Its back is bare. Its lattice constants are r²SCAN+rVV10's. The clean slab was relaxed in each semilocal method, also from one random shake, which found nothing lower by over 0.02 eV.", "method": {"r²SCAN+rVV10": "Plane-wave PAW in the DFT code, with a cutoff of 570 eV (the middle of a smooth one), 2 × 2 k-points centred on Γ, Gaussian smearing of 0.01 eV extrapolated to zero, and a dipole correction. Spin is collinear, with a free moment. Each site and saddle is converged to 0.03 eV/Å on DFT's own forces, and each saddle's DFT curvature along its path is negative or nearly zero, unless a doubt says otherwise. Forces had an SCF tolerance of 1e-6 eV an atom, which is looser than the default. Each energy had the default, and the program's search for lower electronic states.", "rev-vdW-DF2": "Converged in the same way in the same cell, with a cutoff of 510 eV. r²SCAN+rVV10's points didn't give its barriers, so it had a search of its own, from those paths.", "PBEsol": "Converged in the same way in the same cell, with a cutoff of 510 eV. r²SCAN+rVV10's points didn't give its barriers, so it had a search of its own, from those paths.", "HSE06+D3(BJ)": "Single points on r²SCAN+rVV10's structures, at 510 eV, with the search for lower electronic states. D3 has its published weights, under which its coefficients can jump along a path, so the barriers are HSE06's without it. Only each route's highest saddle was repeated.", "search": "The learned potential PET-MAD-S v1.6.0 and then PET-OMat-S v1.0.0, corrected to this case's 157 r²SCAN+rVV10 points, proposed the structures. From 11 unlike places it found 9 sites and traced 7 paths between sites. Exchange with the surface's atoms isn't covered. Every energy here is DFT's, but which sites a saddle joins, and the stability of each point in other directions, rest on that corrected potential. Further rounds let routes stop at minima beneath the surface that lie above the lowest site, but DFT converged no lower route, so the sites and routes are the earlier rounds'.", "left_out": "The energies have no zero-point or thermal part, and no spin–orbit coupling. The cell is neutral, and the surface has no defects but those named."}, "known_errors": ["Against 87 measured barriers on flat faces, mostly of metals, r²SCAN+rVV10's median error is 26% (0.08 eV), more often too high than too low, which misses our mark of 20%. Between cases that share an adatom or a substrate and differ by over 0.1 eV, it has the right order in 169 of 186 pairs, with a mean error of 47% of the mean difference. The measurements have errors too, and those of different laboratories sometimes differ severalfold. Only 9 of them aren't on metals (Ge(001), Si(001), TiO2(110), graphene), and there the median error is 31% (0.09 eV), or 26% in PBEsol.", "Against 26 measured adsorption energies of metal atoms, nearly all on metals, r²SCAN+rVV10's median error is 26% (0.53 eV; always guessing the measured median gives 15%), and it binds too strongly in 21. That misses our mark of 10%.", "A harder search from other starts, begun on another potential, was made for 19 random cases of this sort (4 slower ones, on the less symmetric faces above all, had not ended, and may do worse). It changed 1 of 18 barriers by over 0.03 eV (+0.12 eV), and 3 more had a value in only one of the searches. Rearranged structures are only met by chance, and it met one over 0.1 eV below the usual search's lowest in 4 of those cases. In one its lowest site was 0.1 eV (3%) lower.", "Thicker or wider slabs of this sort weren't tried with an adatom."], "meanings": "An adsorption energy is from the clean slab and the free atom, and is negative where the atom binds. A barrier for hopping is the highest saddle on the lowest route that was found from the adatom's lowest site to a copy of it, less that site's energy. A structure counts as rearranged, and not as a site, if an atom of the slab has left its place, or if the adatom lies over 2 Å below where it would touch the slab from above (by covalent radii).", "doubts": ["Some of these results are doubtful; see the notes after them."], "energies_eV": {"barrier for hopping, in the easiest direction": {"PBEsol": 0.579}, "adsorption energy": {"r²SCAN+rVV10": -2.462, "rev-vdW-DF2": -2.6, "PBEsol": -2.737, "HSE06+D3(BJ)": -2.551}}, "not_found": ["r²SCAN+rVV10 has no barrier for hopping in the easiest direction, as it didn't converge on a saddle at the top of the path.", "The barrier for hopping in the easiest direction isn't given in rev-vdW-DF2, as rev-vdW-DF2's lowest route runs below the site from which it starts, by 0.47 eV on the corrected potential (though DFT converged no well as deep), so the atom may be trapped on the way. That route's top lies 0.52 eV above the site."], "agreement_between_methods": ["The adsorption energy spans 0.275 eV among these 4 methods, or 11% of their mean size.", "They agree on the sign of each energy that more than one of them gives."], "rates_per_second": {"about": "At 25, 100, 250 and 400 °C, for crossing one copy of that saddle from the site that its barrier counts from, by transition-state theory with no tunnelling or recrossing. The prefactors haven't been checked against measurements, and an error of 0.1 eV in a barrier changes a rate 49-fold at 25 °C and 5.6-fold at 400 °C.", "hopping, in the easiest direction": {"prefactor": "6.2e12, 7.8e12, 1.1e13, 1.4e13 (assumed to be kT/h, so these rates may be tenfold off or more)", "PBEsol": "1.0e3, 1.2e5, 2.9e7, 6.5e8"}}, "sites_and_saddles_in_r²SCAN+rVV10": {"lowest site": {"nearest_neighbours_A": "1 O at 1.75, 1 Al at 2.48", "height_over_the_clean_slab's_outermost_atom_A": 1.55, "most_displaced_atom_of_the_slab": "Al, by 0.49 Å", "adatom's_Bader_charge_e": 0.3, "adatom's_Hirshfeld_moment_muB": 0.0, "highest_filled_and_lowest_empty_level_at_the_sampled_k_points_from_the_vacuum_eV": {"r²SCAN+rVV10": [-4.76, -3.12], "HSE06+D3(BJ)": [-5.06, -2.69]}, "atoms_around_the_adatom_A": "Si 0.00 0.00 0.00; O -0.37 0.36 -1.67; Al -2.03 0.94 -1.07; O 1.23 -1.67 -1.80; Al 2.46 -0.61 -1.24; O -1.29 -2.04 -1.68; O 2.25 1.01 -1.75; Al 0.77 1.47 -2.65; Al -0.14 -1.18 -2.98; O 0.35 2.94 -1.69; O -3.23 -0.11 -1.70; O -2.22 2.54 -1.68; O 1.00 0.00 -3.89; Al -2.84 -1.63 -2.54; Al -1.06 -3.73 -1.61"}, "other site 1": {"energy_over_the_lowest_site_eV": 0.011, "nearest_neighbours_A": "1 O at 1.82, 1 O at 1.85, 1 O at 1.87, 1 Al at 2.65, 1 Al at 2.83, 1 Al at 2.85", "height_over_the_clean_slab's_outermost_atom_A": 1.06, "most_displaced_atom_of_the_slab": "Al, by 0.62 Å", "adatom's_Bader_charge_e": 1.53, "adatom's_Hirshfeld_moment_muB": 0.01, "highest_filled_and_lowest_empty_level_at_the_sampled_k_points_from_the_vacuum_eV": {"r²SCAN+rVV10": [-4.25, -2.33]}, "atoms_around_the_adatom_A": "Si 0.00 0.00 0.00; O -0.29 1.36 -1.19; O 1.31 -0.49 -1.21; O -1.09 -0.94 -1.19; Al -0.02 0.01 -2.65; Al 2.73 0.53 -0.50; Al -1.90 2.07 -0.47; Al -0.97 -2.67 -1.67; Al 0.89 2.54 -2.07; O 2.39 2.07 -1.26; Al 1.79 -2.09 -2.05; Al -2.72 -0.50 -2.04; O -3.07 1.02 -1.25; O 0.63 -3.18 -1.25; O 0.33 -1.64 -3.35; O 1.15 1.12 -3.42; O -1.61 0.41 -3.41"}, "other site 2": {"energy_over_the_lowest_site_eV": 0.039, "nearest_neighbours_A": "1 O at 1.80, 1 O at 2.08, 1 Al at 2.42", "height_over_the_clean_slab's_outermost_atom_A": 1.36, "most_displaced_atom_of_the_slab": "Al, by 0.53 Å", "adatom's_Bader_charge_e": 0.44, "adatom's_Hirshfeld_moment_muB": 0.0, "highest_filled_and_lowest_empty_level_at_the_sampled_k_points_from_the_vacuum_eV": {"r²SCAN+rVV10": [-4.23, -2.45]}, "atoms_around_the_adatom_A": "Si 0.00 0.00 0.00; O -0.79 -0.45 -1.55; O 1.63 -0.07 -1.29; Al -0.51 -2.21 -0.85; O 0.10 1.95 -1.70; Al 0.30 0.53 -2.88; Al -1.40 2.50 -1.08; O 0.98 -2.72 -1.57; Al -2.37 -0.03 -2.41; O -2.71 1.49 -1.53; Al 3.01 0.98 -1.39; Al 2.09 -1.61 -2.34; O 0.75 -1.08 -3.66; O -3.45 -1.13 -1.48; O -1.81 -3.15 -1.49; O -1.26 0.93 -3.72; O 2.75 2.64 -1.53; Al 1.25 3.10 -2.42"}, "other site 3": {"energy_over_the_lowest_site_eV": 0.179, "nearest_neighbours_A": "3 O at 1.85, 1 Al at 2.68, 3 Al at 2.83", "height_over_the_clean_slab's_outermost_atom_A": 1.05, "most_displaced_atom_of_the_slab": "Al, by 0.44 Å", "adatom's_Bader_charge_e": 1.42, "adatom's_Hirshfeld_moment_muB": 0.32, "cell's_moment_muB": 2.0, "highest_filled_and_lowest_empty_level_at_the_sampled_k_points_from_the_vacuum_eV": {"r²SCAN+rVV10": [-4.33, -3.23]}, "atoms_around_the_adatom_A": "Si 0.00 0.00 0.00; O 1.32 -0.48 -1.20; O -1.08 -0.90 -1.20; O -0.25 1.38 -1.20; Al 0.00 0.00 -2.68; Al -0.87 -2.62 -0.61; Al 2.71 0.56 -0.61; Al -1.84 2.07 -0.61; Al -2.69 -0.50 -2.08; Al 1.78 -2.08 -2.08; Al 0.91 2.58 -2.08; O 0.64 -3.15 -1.24; O -3.05 1.02 -1.24; O 2.41 2.13 -1.24; O -1.59 0.45 -3.40; O 0.41 -1.60 -3.40; O 1.18 1.15 -3.40"}}, "in_the_other_searches": {"rev-vdW-DF2": {"lowest site": {"nearest_neighbours_A": "1 O at 1.82, 1 O at 2.06, 1 Al at 2.44", "size_of_the_adatom's_moment_muB": 0.0}, "saddle of the easiest hop": {"nearest_neighbours_A": "1 O at 1.94, 1 O at 2.11, 1 Al at 2.42, 1 Al at 2.80", "size_of_the_adatom's_moment_muB": 0.0}}, "PBEsol": {"lowest site": {"nearest_neighbours_A": "1 O at 1.82, 1 O at 2.00, 1 Al at 2.46", "size_of_the_adatom's_moment_muB": 0.0}, "saddle of the easiest hop": {"nearest_neighbours_A": "1 O at 1.95, 1 O at 2.05, 1 Al at 2.41, 1 Al at 2.76", "size_of_the_adatom's_moment_muB": 0.0}}}, "clean_surface": {"band_edges_on_a_Γ_centred_3x3_mesh_from_the_vacuum_eV": {"r²SCAN+rVV10": [-6.64, -1.28], "HSE06+D3(BJ)": [-7.36, -1.19]}, "the_same_at_the_k_points_of_the_adatom's_runs,_which_can_miss_the_edges": {"r²SCAN+rVV10": [-6.65, -1.28], "HSE06+D3(BJ)": [-7.36, -1.19]}}, "free_atom": {"moment_muB": {"r²SCAN+rVV10": 2.0, "rev-vdW-DF2": 2.0, "PBEsol": 2.0, "HSE06+D3(BJ)": 2.0}}, "notes_on_the_results": {"doubts": ["For the other site 3, the program warned in r²SCAN+rVV10 that it couldn't confirm the electronic state as the lowest."]}, "run_times": ["r²SCAN+rVV10 relaxation of a clean slab (140 atoms): 122 s on 16 vCPUs (AMD EPYC).", "search for sites and paths on the learned potential PET-MAD-S v1.6.0 (141 atoms): 575 s on 16 vCPUs (AMD EPYC).", "r²SCAN+rVV10 single points that steer the search in the DFT code, 25 runs (141 atoms): 219 to 1,877 s each on 16 vCPUs (AMD EPYC, AMD EPYC 9755, Intel Xeon, Intel Xeon Platinum 8488C).", "search for sites and paths on the learned potential PET-OMat-S v1.0.0, corrected to the DFT points so far, 24 runs (141 atoms): 409 to 14,993 s each on 16 vCPUs (AMD EPYC, Intel Xeon).", "r²SCAN+rVV10 points that settle a minimum, and its search for lower states, in the DFT code, 4 runs (141 atoms): 1,014 to 4,264 s each on 16 vCPUs (AMD EPYC, Intel Xeon).", "r²SCAN+rVV10 points that settle a saddle, and its search for lower states, in the DFT code, 7 runs (141 atoms): 662 to 4,625 s each on 16 vCPUs (AMD EPYC, Intel Xeon).", "r²SCAN+rVV10 single points that steer the search in the DFT code (141 atoms): 13 s on one H100.", "r²SCAN+rVV10 points that settle a minimum, and its search for lower states, in the DFT code, 3 runs (141 atoms): 73 to 214 s each on one H100.", "r²SCAN+rVV10 points that settle a saddle, and its search for lower states, in the DFT code, 2 runs (141 atoms): 76 to 80 s each on one H100.", "r²SCAN+rVV10 single point of a clean slab, with the search for lower states, in the DFT code (140 atoms): 86 s on 16 vCPUs (AMD EPYC).", "r²SCAN+rVV10 states of a free atom in the DFT code (1 atoms): 167 s on 8 vCPUs (AMD EPYC).", "r²SCAN+rVV10 single point of a clean slab, for its band edges, in the DFT code (140 atoms): 7 s on one H200.", "rev-vdW-DF2 relaxation of a clean slab, 2 runs (140 atoms): 38 to 156 s each on 16 vCPUs (AMD EPYC).", "rev-vdW-DF2 single point of a clean slab, with the search for lower states, in the DFT code (140 atoms): 111 s on 16 vCPUs (AMD EPYC).", "rev-vdW-DF2 states of a free atom in the DFT code (1 atoms): 146 s on 8 vCPUs (AMD EPYC).", "rev-vdW-DF2 points that settle a minimum, and its search for lower states, in the DFT code, 3 runs (141 atoms): 47 to 114 s each on one H100.", "rev-vdW-DF2 single points that steer the search in the DFT code, 12 runs (141 atoms): 16 to 25 s each on one H100.", "rev-vdW-DF2 points that settle a saddle, and its search for lower states, in the DFT code, 2 runs (141 atoms): 68 to 219 s each on one H100.", "PBEsol relaxation of a clean slab, 2 runs (140 atoms): 20 to 128 s each on 16 vCPUs (AMD EPYC).", "PBEsol single point of a clean slab, with the search for lower states, in the DFT code (140 atoms): 84 s on 16 vCPUs (AMD EPYC).", "PBEsol states of a free atom in the DFT code (1 atoms): 57 s on 8 vCPUs (AMD EPYC).", "PBEsol points that settle a minimum, and its search for lower states, in the DFT code, 5 runs (141 atoms): 58 to 167 s each on one H100.", "PBEsol single points that steer the search in the DFT code, 18 runs (141 atoms): 14 to 36 s each on one H100.", "PBEsol points that settle a saddle, and its search for lower states, in the DFT code, 11 runs (141 atoms): 46 to 521 s each on one H100.", "HSE06+D3(BJ) single point of a clean slab, with the search for lower states, in the DFT code (140 atoms): 36 s on one H200.", "HSE06+D3(BJ) states of a free atom in the DFT code (1 atoms): 137 s on 8 vCPUs (AMD EPYC).", "HSE06+D3(BJ) single point of a clean slab, for its band edges, in the DFT code (140 atoms): 9 s on one H200.", "HSE06+D3(BJ) single points, with the search for lower states, in the DFT code (141 atoms): 32 s on one H100."]}